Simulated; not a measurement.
{"formula": "SnSbSe4", "space_group": "P2/m", "property": "optical response and colour of a metal", "method": {"name": "r²SCAN+rVV10", "program": "dft", "known_error": "In our tests on 21 metals, its reflectance near 633 nm missed the measured one by 4 percentage points in the median, but by 19 to 28 in copper, TiN and AuAl₂, and in an earlier test by 38 in VN."}, "notes": ["The spectrum is that of independent particles, without local fields or spin–orbit coupling. The free electrons' damping isn't calculated, but taken as 0.1 eV. The transitions between bands are smeared by 0.1 eV, and their lifetimes, which would smooth peaks and dips, are left out.", "A reflectance is a flat surface's at normal incidence, and the colour is that of its mirror reflection in daylight. They and ε are means over polarisations. The film is free-standing and has that mean ε, and the sunlight is AM1.5G. The sphere is far smaller than the wavelength, and a value for a range is a mean over photon energy.", "Local fields would change ε most for light polarised perpendicular to its layers.", "The lowest plasmon is taken as the first energy at which ε₁ rises through zero with an ε₂ under 2, or under 5 if that zero is sharp. The strongest peak of energy loss can lie far higher."], "structure": {"cell": {"a": 6.698, "b": 3.82, "c": 6.251, "beta": 91.13}, "sites": [["Sn", "1a", 0, 0, 0], ["Sb", "1e", 0.5, 0.5, 0], ["Se", "2m", 0.3307, 0, 0.2609], ["Se", "2n", 0.1557, 0.5, 0.7446]], "relaxed_in": "r²SCAN+rVV10", "starting_structure": "a calculated one from the Alexandria database"}, "values": {"unscreened_plasma_energy_of_free_electrons_eV": 2.58, "least_unscreened_plasma_energy_over_polarisations_eV": 1.55, "polarisation_of_plasmon_and_onset": "in the direction in which the crystal conducts best", "lowest_plasmon_eV": 0.82, "interband_onset_eV": 0.91, "width_of_clear_window_above_plasmon_eV": 0.09, "reflectance_percent": {"450 nm": 33, "550 nm": 34, "633 nm": 31, "650 nm": 31}, "permittivity_at_633_nm": {"ε1": 11, "ε2": 4.3}, "interband_ε2": {"0.5 eV": 0.0, "0.75 eV": 0.03, "1 eV": 4.3, "1.25 eV": 7.1, "1.5 eV": 4.5, "2 eV": 4.4, "3 eV": 8.7, "5 eV": 13}, "colour_CIELAB": {"L*": 65, "a*": -2, "b*": -1, "C*": 2}, "sunlight_absorbed_by_an_opaque_piece_percent": 67, "daylight_through_a_10_nm_film_percent": 48, "width_of_hyperbolic_range_eV": 0.31, "absorption_of_a_small_sphere_in_water_um2_per_um3": {"400 to 700 nm": 6.0, "700 to 1350 nm": 4.3}, "mean_interband_ε2_from_800_to_2500_nm": 3.5}, "ground_state": {"method": "r²SCAN+rVV10", "program": "dft", "energy_above_hull_meV_per_atom": 38, "magnetic_order": "none"}, "notes_on_the_results": {"notes": ["The free electrons' plasma energy is 2.58 eV (3.2 along b, 2.7 at 13° from a and 1.5 at 12° from c). The plasmon is given for light polarised in the direction in which the crystal conducts best. With the transitions between bands, the lowest plasmon lies at 0.82 eV, where that polarisation's ε₁ rises through zero and ε₂, with the free electrons' part, is 1.9.", "Up to 8 eV, the mean ε₂ of the transitions between bands has local peaks of 7.7 at 1.2 eV and 19 at 4.1 eV. For light polarised in the direction in which the crystal conducts best, the ε₂ of the transitions between bands first reaches 1 at 0.91 eV. It stays under 1 from the plasmon up to 0.91 eV, which is a clear window of 0.09 eV, less than the transitions are smeared by.", "Between 0.5 and 5 eV, a small sphere of it in water absorbs with its most prominent peak at 0.75 eV, where its cross-section for each volume is 13 μm² per μm³ and ε is −3.4 + 2.4i for the polarisation that absorbs most. By 5 eV that cross-section has risen further, to 41. The sphere's plasmon needs ε₁ near −3.5 and a small ε₂.", "From 0.46 eV to 0.77 eV the crystal is hyperbolic: ε₁ is negative for one polarisation and positive for another, and in both larger in size than ε₂. The loss matters least at 0.53 eV, where ε is −21 + 6.5i along b and 5.3 + 1.6i at 15° from c. Its lower end is set by the positive ε₁, and just beyond it ε is 2.0 + 2.5i at 14° from c. Its upper end is set by the negative ε₁, and just beyond it ε is −1.8 + 2.1i along b."]}, "run_times": {"this_property": ["r²SCAN+rVV10 single point with independent-particle optics (6 atoms, 400 k-points, 200-point k-mesh for the optics, 92 bands, k·p interpolation between the k-points): 2.2 min on 4 vCPUs (Intel Xeon)."]}}